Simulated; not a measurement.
{"formula": "Ti4CN3", "space_group": "P2/c", "property": "plasma frequency and Fermi velocity", "method": {"name": "r²SCAN", "program": "The DFT code and BoltzTraP2 26.3.1", "known_error": "In our tests on 28 metals, its plasma frequencies missed the measured ones by 13% in the median and were mostly too high, most of all in the magnets Fe and FeSn, at 1.7 and 2.6 times the measured."}, "notes": ["BoltzTraP2 interpolated the bands from 7884 irreducible k-points. The sums over the Fermi surface are at 300 K, without spin–orbit coupling. The plasma frequency is Drude's, unscreened. All electrons are taken to have one mean free path λ, which isn't calculated. Correlations that make electrons heavier are left out."], "values": {"plasma_frequency_eV": 5.06, "rms_fermi_velocity_1e5_m_per_s": 5.55, "resistivity_times_mean_free_path_1e-16_ohm_m2": 11.3, "lowest_plasma_frequency_eV": 3.24, "highest_plasma_frequency_eV": 5.9, "resistivity_times_mean_free_path_along_best_axis_1e-16_ohm_m2": 8.54, "resistivity_times_mean_free_path_along_worst_axis_1e-16_ohm_m2": 23.5}, "structure": {"cell": {"a": 5.219, "b": 6.016, "c": 5.211, "beta": 109.49}, "sites": [["Ti", "4g", 0.244, 0.1228, 0.0018], ["Ti", "4g", 0.2511, 0.3716, 0.4928], ["C", "2e", 0, 0.1259, 0.25], ["N", "2e", 0, 0.623, 0.25], ["N", "2f", 0.5, 0.3764, 0.25], ["N", "2f", 0.5, 0.8731, 0.25]], "relaxed_in": "r²SCAN", "starting_structure": "a calculated one from the Alexandria database"}, "ground_state": {"method": "r²SCAN", "program": "dft", "energy_above_hull_meV_per_atom": 0, "magnetic_order": "none"}, "notes_on_the_results": {"notes": ["The plasma frequency is 5.90 eV at 31° from the normal to the ab plane, 5.61 along b and 3.24 at 31° from a, with a root mean square of 5.06.", "The resistivity times λ is 8.54 × 10⁻¹⁶ Ω m² at 32° from the normal to the ab plane, 9.54 along b and 23.5 at 32° from a, with a harmonic mean of 11.3."]}, "run_times": {"this_property": ["r²SCAN single point with band energies, 15 runs (16 atoms, 300 k-points): from 12 s (bands at 320 k-points) to 40 s (bands at 1,314 k-points) on 16 vCPUs (AMD EPYC), summing to 6.5 min.", "BoltzTraP2, band interpolation and Boltzmann transport, 4 runs (16 atoms): from 5 s (7 bands, 390 irreducible k-points) to 34 s (7 bands, 2,784 irreducible k-points) on 4 vCPUs (AMD EPYC), summing to 52 s.", "BoltzTraP2, band interpolation and Boltzmann transport (16 atoms, 7 bands, 7,884 irreducible k-points): 3.4 min on 32 vCPUs (AMD EPYC).", "Together these used 3.6 vCPU-hours."]}}